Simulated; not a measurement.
{"material": "amorphous SiO₂/largely crystalline HfO₂ with an oxide layer of 50% Li and 50% Mg", "family": "dipole layers between amorphous silica and largely crystalline hafnia", "design": {"dopant": "Li", "codopant": "Mg", "share": 50}, "added_cations_1e14_per_cm2": {"Li": 3.63, "Mg": 3.63}, "method": "Learned potentials made this structure. NEP89 quenched the two films, and PET-MAD relaxed them, and then, with every mass set to 25 u, melted the middle of the stack at 5000 K, held it at 3200 K for 4.5 ps, cooled it to 1400 K in 9 ps and then to 100 K, and relaxed it. r²SCAN at 500 eV (PAW, Γ point, dipole correction) then relaxed it for up to 12 steps, towards 0.12 eV/Å. Atoms tagged 0 stayed where the potentials put them, and those tagged 2 moved as one body. The undoped stacks' and crystalline oxides' values were calculated beforehand in the DFT code, with the same PAW files. A threshold shift is the vacuum step of a blank, which is the same stack with a layer of HfO₂, less this stack's.", "check_against_measurements": "This method missed its check: for six elements, differences between mean shifts were 0.32 V off, where 0.25 was allowed and predicting no change gives 0.44. That supports a large change's direction, and not its size. The other quantities are unchecked. No measured shift was compared for Li.", "limits": "There is no silicon channel, gate metal or fixed charge, and the layer was put at the interface by hand. The potentials have no explicit long-range electrostatics. PET-MAD's energies favour large dipoles more than r²SCAN's do, so it probably exaggerates differences between layers. The slab's free faces can set its gap. The melt's height is fixed by an assumed volume for each oxide, which the added thickness mostly repeats.", "note": "This is one small glass. Its step scatters from glass to glass by 0.6 to 1.2 V, depending on the layer, so only the mean of many is a prediction. A state's shares are as the DFT code divides it among the atoms, and another division would give other shares.", "zero_of_the_shifts": "The blank only adds HfO₂ to HfO₂, which should shift nothing, yet its vacuum step lies 0.26 ± 0.05 V from that of the stack with no layer, for an unknown cause. So the zero of these shifts is unsure by about that much, and those from the blank were mostly more negative than the measured ones.", "threshold_shift_of_all_cells_V": {"mean": -0.678, "standard_error": 0.085, "cells": 128, "mean_from_the_stack_with_no_layer": -0.414}, "r2SCAN": {"vacuum_step_hafnia_less_silica_eV": -0.61, "slab_gap_eV": 4.299, "highest_filled_state_shares": {"Si": 0.01, "O": 0.93, "Hf": 0.03, "Li": 0.0, "Mg": 0.02}, "lowest_empty_state_shares": {"Si": 0.0, "O": 0.39, "Hf": 0.6, "Li": 0.0, "Mg": 0.0}, "threshold_shift_V": -1.256, "largest_force_left_eV_per_angstrom": 0.09, "dopants": {"Li": {"effective_coordination_number": 2.99, "oxygen_bond_angstrom": 2.026, "share_of_its_oxygens_on_Si": 0.92, "share_of_its_oxygens_on_Hf": 0.31}, "Mg": {"effective_coordination_number": 4.16, "oxygen_bond_angstrom": 2.011, "share_of_its_oxygens_on_Si": 0.56, "share_of_its_oxygens_on_Hf": 0.72}}, "Si_O_Si_bridges": 39, "oxygens_on_one_Si": 18, "O_O_bonds": 0}, "structure_from_the_learned_potentials": {"cell_angstrom": [10.5, 10.5, 28.0], "elements": "Si O O O O Si O Si O O O O O O O O Si O O O O Si Si O Si Si Si Si O O O O O O O O O Si O O O Si Si O O O Si O Si Si Si Si O O Si O O O O O O O Si Si O O Si Si O Si O O O O O O O Hf O O O O O O Hf Hf Hf Hf Hf Hf Hf O O Hf Hf Hf Hf Hf Hf Hf Hf Hf Hf O O O O O Hf O O O Hf O O Hf O O O O O O O O O O O O O Hf O O Hf O O O O O Hf O O O O O O Li Mg Mg O Mg Li Li O O Mg Li O O", "tags": "00000110011001011111111110001000100000011011111001110100100101001111111022111212111212111222212111111221221221112122111222122212221122221112211211111111111111", "positions_angstrom": [[9.438, 1.567, 7.439], [3.667, 6.087, 7.598], [10.252, 8.343, 5.818], [7.912, 2.169, 7.592], [0.241, 3.894, 8.72], [0.016, 7.282, 14.09], [3.814, 0.381, 14.792], [0.986, 3.529, 7.347], [6.335, 0.138, 7.353], [5.644, 4.407, 10.428], [5.54, 6.573, 12.146], [3.45, 8.221, 9.122], [4.907, 9.695, 5.462], [1.406, 1.963, 10.817], [9.073, 8.654, 8.318], [1.625, 3.659, 12.662], [0.191, 4.409, 12.583], [8.155, 1.277, 13.933], [10.31, 4.864, 11.083], [3.317, 7.846, 12.872], [2.182, 3.122, 15.335], [4.925, 5.798, 10.805], [5.359, 2.158, 17.868], [10.139, 6.204, 17.268], [9.682, 4.728, 9.616], [6.342, 1.71, 7.709], [2.511, 9.424, 8.532], [1.383, 8.343, 6.022], [10.306, 8.476, 12.958], [2.467, 2.821, 7.469], [5.47, 8.047, 7.402], [5.261, 2.635, 6.892], [7.018, 2.745, 11.74], [9.355, 0.16, 6.658], [1.267, 4.969, 6.673], [10.402, 2.577, 6.583], [9.43, 6.233, 9.058], [3.481, 10.419, 5.873], [10.253, 1.352, 8.833], [1.866, 10.326, 9.644], [5.551, 6.772, 9.583], [2.72, 5.62, 6.352], [4.584, 1.252, 13.763], [8.22, 3.982, 9.675], [6.175, 2.102, 9.339], [3.363, 5.828, 10.708], [1.985, 2.078, 12.361], [7.583, 8.795, 6.073], [6.082, 9.27, 6.538], [7.304, 10.457, 13.547], [4.412, 6.796, 13.455], [9.806, 7.722, 9.49], [2.229, 6.995, 5.588], [10.156, 10.384, 11.034], [9.071, 9.065, 6.729], [2.196, 9.582, 5.303], [10.423, 1.345, 15.939], [1.453, 8.596, 7.628], [3.56, 4.339, 5.685], [7.368, 9.356, 14.661], [3.37, 10.364, 7.514], [0.758, 7.865, 10.111], [4.518, 7.212, 8.411], [3.714, 2.834, 6.372], [7.955, 9.768, 12.214], [5.814, 0.445, 12.982], [9.397, 9.175, 11.791], [6.849, 3.348, 10.261], [0.193, 5.799, 13.434], [0.62, 0.773, 10.085], [3.647, 1.832, 12.468], [3.457, 1.497, 5.442], [0.068, 9.843, 20.67], [3.573, 2.069, 20.878], [9.126, 7.246, 14.958], [8.428, 3.359, 15.554], [3.472, 8.158, 17.081], [7.072, 0.597, 22.259], [5.258, 3.259, 19.112], [7.067, 9.843, 20.672], [2.246, 0.445, 17.752], [5.232, 0.567, 18.235], [1.873, 3.383, 18.874], [5.319, 7.004, 22.69], [5.332, 7.028, 16.965], [3.571, 0.595, 22.258], [8.895, 2.196, 17.214], [7.018, 9.639, 18.521], [8.645, 5.361, 15.848], [1.82, 8.434, 21.155], [8.82, 3.187, 21.174], [8.818, 4.561, 22.644], [1.821, 1.747, 22.694], [7.514, 3.294, 13.691], [5.32, 8.434, 21.154], [0.219, 4.724, 18.558], [10.46, 10.016, 18.541], [3.529, 9.646, 18.477], [3.887, 3.947, 15.133], [3.63, 4.653, 18.448], [1.381, 7.47, 17.081], [7.069, 5.853, 22.269], [3.569, 5.854, 22.269], [7.552, 5.222, 14.099], [8.819, 7.003, 22.69], [5.318, 9.808, 22.622], [8.796, 8.034, 10.772], [1.818, 4.561, 22.643], [5.321, 3.186, 21.175], [5.242, 7.231, 14.803], [8.808, 3.702, 18.876], [1.683, 8.686, 18.972], [0.069, 5.853, 22.268], [0.028, 3.661, 16.938], [3.568, 4.594, 20.69], [0.071, 0.597, 22.258], [10.4, 1.464, 18.434], [6.929, 8.309, 17.062], [3.854, 5.291, 13.701], [0.069, 4.595, 20.688], [5.319, 4.562, 22.643], [7.07, 4.596, 20.688], [1.973, 5.908, 18.357], [0.07, 2.072, 20.879], [8.823, 9.806, 22.623], [1.818, 7.003, 22.688], [5.279, 8.603, 19.028], [3.57, 7.317, 20.873], [0.069, 7.317, 20.871], [8.82, 8.432, 21.155], [8.348, 0.188, 17.4], [7.088, 5.634, 16.927], [1.822, 3.186, 21.175], [8.821, 1.746, 22.696], [7.069, 7.316, 20.872], [7.072, 2.071, 20.88], [6.824, 2.489, 17.349], [0.015, 8.933, 16.887], [1.473, 2.124, 16.934], [5.323, 1.746, 22.697], [1.821, 9.808, 22.623], [4.078, 2.818, 17.076], [8.823, 8.841, 19.115], [3.565, 9.842, 20.67], [3.972, 5.379, 16.517], [2.878, 9.335, 14.194], [6.898, 4.604, 18.673], [2.355, 7.397, 11.129], [9.562, 3.38, 13.125], [8.624, 8.966, 16.094], [7.087, 7.445, 14.278], [6.879, 7.704, 10.922], [5.372, 2.667, 14.296], [1.204, 1.038, 13.251], [10.127, 1.68, 14.092], [5.484, 1.456, 11.316], [1.3, 7.508, 15.046], [5.187, 5.886, 18.662]]}, "structure_after_r2SCAN": {"cell_angstrom": [10.5, 10.5, 28.0], "elements": "Si O O O O Si O Si O O O O O O O O Si O O O O Si Si O Si Si Si Si O O O O O O O O O Si O O O Si Si O O O Si O Si Si Si Si O O Si O O O O O O O Si Si O O Si Si O Si O O O O O O O Hf O O O O O O Hf Hf Hf Hf Hf Hf Hf O O Hf Hf Hf Hf Hf Hf Hf Hf Hf Hf O O O O O Hf O O O Hf O O Hf O O O O O O O O O O O O O Hf O O Hf O O O O O Hf O O O O O O Li Mg Mg O Mg Li Li O O Mg Li O O", "tags": "00000110011001011111111110001000100000011011111001110100100101001111111022111212111212111222212111111221221221112122111222122212221122221112211211111111111111", "positions_angstrom": [[9.438, 1.567, 7.439], [3.667, 6.087, 7.598], [10.252, 8.343, 5.818], [7.912, 2.169, 7.592], [0.241, 3.894, 8.72], [-0.357, 7.328, 14.118], [3.614, 0.308, 14.813], [0.986, 3.529, 7.347], [6.335, 0.138, 7.353], [5.551, 4.413, 10.362], [5.326, 6.531, 12.177], [3.45, 8.221, 9.122], [4.907, 9.695, 5.462], [1.258, 1.944, 10.871], [9.073, 8.654, 8.318], [1.336, 3.688, 12.733], [-0.095, 4.449, 12.649], [7.823, 1.311, 13.936], [10.144, 4.813, 11.1], [3.056, 7.758, 12.877], [1.657, 3.238, 15.402], [4.806, 5.78, 10.784], [4.811, 2.227, 17.92], [9.61, 6.347, 17.367], [9.627, 4.708, 9.595], [6.342, 1.71, 7.709], [2.511, 9.424, 8.532], [1.383, 8.343, 6.022], [9.946, 8.553, 13.028], [2.467, 2.821, 7.469], [5.47, 8.047, 7.402], [5.261, 2.635, 6.892], [6.837, 2.778, 11.737], [9.355, 0.16, 6.658], [1.267, 4.969, 6.673], [10.402, 2.577, 6.583], [9.43, 6.233, 9.058], [3.481, 10.419, 5.873], [10.253, 1.352, 8.833], [1.84, 10.332, 9.638], [5.507, 6.781, 9.619], [2.72, 5.62, 6.352], [4.317, 1.244, 13.793], [8.146, 3.979, 9.641], [6.132, 2.101, 9.32], [3.252, 5.794, 10.625], [1.689, 2.104, 12.444], [7.583, 8.795, 6.073], [6.082, 9.27, 6.538], [7.026, 10.499, 13.444], [4.149, 6.711, 13.445], [9.725, 7.727, 9.523], [2.229, 6.995, 5.588], [10.052, 10.344, 10.988], [9.071, 9.065, 6.729], [2.196, 9.582, 5.303], [9.91, 1.453, 16.004], [1.453, 8.596, 7.628], [3.56, 4.339, 5.685], [7.048, 9.314, 14.48], [3.37, 10.364, 7.514], [0.663, 7.883, 10.156], [4.518, 7.212, 8.411], [3.714, 2.834, 6.372], [7.737, 9.918, 12.079], [5.529, 0.507, 12.909], [9.178, 9.24, 11.773], [6.771, 3.357, 10.243], [-0.08, 5.901, 13.384], [0.562, 0.735, 10.095], [3.339, 1.865, 12.568], [3.457, 1.497, 5.442], [-0.525, 9.956, 20.693], [2.98, 2.182, 20.901], [8.748, 7.222, 14.971], [7.863, 3.383, 15.618], [2.964, 8.233, 17.092], [6.478, 0.71, 22.282], [4.663, 3.345, 19.139], [6.474, 9.955, 20.694], [1.752, 0.548, 17.72], [4.681, 0.646, 18.297], [1.308, 3.489, 18.872], [4.726, 7.116, 22.712], [4.842, 7.084, 16.946], [2.978, 0.708, 22.28], [8.348, 2.271, 17.273], [6.449, 9.721, 18.531], [8.228, 5.376, 15.929], [1.226, 8.547, 21.177], [8.227, 3.3, 21.197], [8.225, 4.674, 22.666], [1.228, 1.86, 22.717], [7.136, 3.348, 13.731], [4.727, 8.546, 21.177], [-0.328, 4.842, 18.6], [9.852, 10.099, 18.55], [2.98, 9.729, 18.493], [3.427, 3.918, 15.16], [3.09, 4.753, 18.443], [0.858, 7.581, 17.127], [6.476, 5.966, 22.292], [2.976, 5.967, 22.291], [7.186, 5.268, 14.125], [8.226, 7.115, 22.712], [4.725, 9.921, 22.644], [8.652, 8.056, 10.754], [1.224, 4.674, 22.666], [4.728, 3.298, 21.198], [4.892, 7.218, 14.813], [8.257, 3.79, 18.916], [1.115, 8.799, 18.979], [-0.524, 5.966, 22.29], [-0.582, 3.834, 16.943], [2.975, 4.706, 20.712], [-0.522, 0.71, 22.28], [9.877, 1.559, 18.478], [6.369, 8.444, 17.025], [3.609, 5.209, 13.684], [-0.524, 4.708, 20.71], [4.726, 4.674, 22.666], [6.477, 4.708, 20.711], [1.454, 5.998, 18.363], [-0.523, 2.185, 20.902], [8.23, 9.919, 22.645], [1.225, 7.116, 22.71], [4.727, 8.692, 19.054], [2.977, 7.43, 20.895], [-0.524, 7.429, 20.894], [8.227, 8.545, 21.177], [7.838, 0.258, 17.441], [6.632, 5.728, 16.942], [1.229, 3.298, 21.197], [8.228, 1.858, 22.719], [6.476, 7.429, 20.894], [6.479, 2.184, 20.903], [6.289, 2.556, 17.449], [-0.529, 9.024, 16.895], [0.936, 2.233, 17.008], [4.73, 1.859, 22.719], [1.228, 9.921, 22.645], [3.558, 2.85, 17.079], [8.234, 8.906, 19.132], [2.972, 9.955, 20.692], [3.496, 5.401, 16.493], [2.785, 9.162, 14.34], [6.359, 4.691, 18.69], [2.179, 7.282, 11.157], [9.248, 3.49, 13.248], [8.111, 9.009, 16.076], [6.763, 7.368, 14.211], [6.736, 7.72, 10.905], [5.038, 2.672, 14.353], [0.856, 1.097, 13.318], [9.776, 1.736, 14.139], [5.207, 1.602, 11.323], [0.897, 7.562, 15.11], [4.653, 5.966, 18.656]]}, "run_times": ["melt and quench of 2 cells with the learned potential PET-MAD, 64 runs (158 atoms): 2,810 to 4,881 s each on 4 vCPUs (AMD EPYC, Intel Xeon).", "r²SCAN relaxation, 128 runs (158 atoms): 86 to 916 s each on 16 vCPUs (AMD EPYC, Intel Xeon).", "HSE06 single point, 4 runs (158 atoms): 367 to 1,049 s each on 16 vCPUs (AMD EPYC, Intel Xeon)."]}